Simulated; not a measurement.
{"formula": "HgNpSnI6", "space_group": "P312", "property": "a calculation that gave no result", "of": {"calculation": "an absorption spectrum", "settings": {"gap": "HSE06", "wavelength": 589, "thickness": 500}}, "method": {"name": "an absorption spectrum, for the crystal as relaxed in r²SCAN+rVV10", "program": "dft"}, "notes": ["The remaining notes are on the crystal's structure and ground state.", "A partly filled 5f shell has several states in r²SCAN, and a calculation can end in one that is up to 0.1 eV per atom above the lowest, with another gap and another ranking of the magnetic orders.", "The ground state's moments on neptunium are the spins alone, without the orbital moments that spin–orbit coupling brings. The real moments on neptunium, and their order, may be quite different, or they may vanish.", "The ground state's band edges weren't searched for again with spin–orbit coupling, so its gap with that may be too wide. The ground state's two gaps alone don't show whether spin–orbit coupling has inverted the bands.", "r²SCAN+rVV10 can choose the wrong magnetic order, or give one to a crystal that really has none."], "caution": "The crystal's structure or ground state is in some doubt; see the notes after the results.", "structure": {"cell": {"a": 7.921, "c": 7.458}, "sites": [["Hg", "1a", 0, 0, 0], ["Np", "1d", "1/3", "2/3", 0.5], ["Sn", "1f", "2/3", "1/3", 0.5], ["I", "6l", 0.0133, 0.3688, 0.2646]], "relaxed_in": "r²SCAN+rVV10", "starting_structure": "a calculated one from the Alexandria database"}, "ground_state": {"method": "r²SCAN+rVV10", "program": "dft", "energy_above_hull_meV_per_atom": 124, "magnetic_order": "antiferromagnetic"}, "notes_on_the_results": {"notes": ["The electrons settled in another state when the spectrum was calculated.", "The remaining notes are on the crystal's structure and ground state.", "The crystal's relaxation moved far from the starting structure.", "In r²SCAN+rVV10, a gap as narrow as this crystal's is often half the real one, or less."]}, "run_times": {"this_calculation": ["r²SCAN+rVV10 single point with independent-particle optics (18 atoms, 162 k-points, 1 k-point for the optics, 50 empty bands, spin-polarised): 17 min on 16 vCPUs (Intel Xeon)."]}}